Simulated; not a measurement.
{"formula": "TlMnGe2Cl8", "space_group": "P-1", "property": "refractive index and optical absorption", "method": {"name": "r²SCAN+U+rVV10 by independent particles, moved to HSE06's gap, without excitons, local fields, phonons or spin–orbit coupling", "program": "dft", "known_error": "We have no test on magnets, and in our tests on 54 other crystals with direct gaps over 1.2 eV, it missed the refractive index measured below the gap by 3% on average."}, "notes": ["The onsets share the error of HSE06's gap. In our tests on 44 magnetic insulators of 3d metals, HSE06 missed the measured gap, mostly an edge of absorption, by 0.7 eV on average, and was usually too wide.", "The remaining notes are on the crystal's structure and ground state.", "In our tests on five chlorides and bromides, the gap in r²SCAN with a U was up to 1.5 eV too narrow.", "r²SCAN+U+rVV10 can choose the wrong magnetic order, or give one to a crystal that really has none."], "caution": "Some of these results are doubtful; see the notes after them.", "values": {"refractive_index_at_long_wavelengths": 2.04, "electronic_permittivity": 4.18, "refractive_index_at_589_nm": 1.95, "refractive_index_at_589_nm_by_polarisation": {"at 57° from c": 1.83, "at 35° from c": 1.97, "at 34° from a": 2.04}, "birefringence_at_long_wavelengths": 0.125, "birefringence_at_589_nm": 0.211, "abbe_number": null, "onset_of_direct_absorption_at_1_per_μm_eV": 1.62, "onset_above_band_gap_eV": 0.05, "onset_of_direct_absorption_at_10_per_μm_eV": 4.11, "direct_absorption_at_589_nm_per_μm": 2.2, "efficiency_of_an_ideal_solar_cell_0.5_μm_thick_by_direct_absorption_percent": 23.9}, "structure": {"cell": {"a": 5.763, "b": 7.405, "c": 8.263, "alpha": 96.2, "beta": 95.24, "gamma": 110.59}, "sites": [["Tl", "1a", 0, 0, 0], ["Mn", "1b", 0, 0, 0.5], ["Ge", "2i", 0.2847, 0.6525, 0.6665], ["Cl", "2i", 0.0377, 0.7702, 0.3102], ["Cl", "2i", 0.2781, 0.2907, 0.3464], ["Cl", "2i", 0.3438, 0.0098, 0.6735], ["Cl", "2i", 0.3355, 0.6976, 0.9441]], "relaxed_in": "r²SCAN+U+rVV10 (U = 1.7 eV on Mn)", "starting_structure": "a calculated one from the Alexandria database"}, "ground_state": {"method": "r²SCAN+U+rVV10", "program": "dft", "energy_above_hull_meV_per_atom": 132, "magnetic_order": "antiferromagnetic", "kind_of_order_is_decided_in_this_method": false}, "notes_on_the_results": {"notes": ["Every transition is moved up by 0.83 eV, which makes the least direct gap 1.58 eV, as in HSE06. That is also its band gap, to within 0.02 eV.", "The transition across r²SCAN+U+rVV10's least direct gap is forbidden or nearly so: its Kane energy 2|p|²/m is under 0.01 eV. No transition at that point up to 3.0 eV higher has a mean Kane energy of 1 eV.", "Some polarisation reaches 1 per μm at 1.60 eV, and at 1.80 eV all of them do, a spread of 0.20 eV. The first polarisation lies at 41° from c and the last at 19° from b, 72° apart.", "Up to 9 eV, the mean ε₂, smoothed by 0.1 eV, has 5 peaks, of which the lowest in energy and the most prominent are 0.86 at 2.0 eV, 1.0 at 3.0 eV, 3.8 at 5.7 eV and 5.3 at 7.4 eV.", "Light of 589 nm lies above the direct gap, so the index there is the real part of a complex one, which we haven't tested and which can change fast with the wavelength. The mean index doesn't rise from 656 nm to 486, where it is 2.21 and 2.17, so it has no Abbe number.", "Sunlight (AM1.5G) offers 26.6 mA/cm² above the band gap of 1.57 eV, of which a film 500 nm thick on a mirror, with no reflection at its front, absorbs 20.6. With only the radiative loss of a perfect absorber with that gap, a film's efficiency would be 23.9%. That is as uncertain as the absorption near the edge.", "The shift exceeds the gap that it corrects, so the strength of the absorption near the edge is uncertain. Where that absorption is strong, the index is uncertain too, even at long wavelengths. In a magnet one shift for all transitions is crude, and those within an ion's own shell, which colour many such crystals, are missing. Local fields would lower the index and the absorption most for light polarised perpendicular to its layers. In our tests on four layered semiconductors, that index less the one within the layers was 0.2 to 0.6 too high, so a large birefringence may be half the real one, and a small one many times too small or of the wrong sign. If p, d or f levels of Tl form a band edge, spin–orbit coupling mixes them, which can brighten a weak or forbidden transition, though not one that parity forbids, and can shrink the spread between polarisations.", "The remaining notes are on the crystal's structure and ground state.", "The magnetic order is undecided, since the lowest states are too close to rank with confidence.", "The gap depends on the order: in r²SCAN+U+rVV10 and on the same k-points, another state, with a net moment of 4.0 μB per formula unit, has a gap that is 0.05 eV narrower."]}, "run_times": {"this_property": ["HSE06 single point with band energies (24 atoms, 12 k-points, bands at 5 k-points, spin-polarised): 75 s on 32 vCPUs (Intel Xeon).", "r²SCAN+U+rVV10 single point with independent-particle optics (24 atoms, 81 k-points, 238 bands, k·p interpolation between the k-points, spin-polarised): 3.0 min on 16 vCPUs (Intel Xeon).", "r²SCAN+U+rVV10 single point with independent-particle optics (24 atoms, 81 k-points, 1 k-point for the optics, 47 empty bands, spin-polarised): 2.2 min on 16 vCPUs (Intel Xeon).", "Together these used 2.1 vCPU-hours."]}}